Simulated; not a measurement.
{"formula": "Mg2CdZnS4", "space_group": "I-42m", "property": "dielectric response", "method": {"name": "r²SCAN perturbation theory, at 0 K", "program": "dft", "known_error": "In our tests against measurements, in r²SCAN, electronic permittivities of main-group and closed-shell compounds were typically 4% too high (65 crystals), and static ones under 20 were 4% off (85, mostly measured at room temperature)."}, "notes": ["The indices and the reflectance, at normal incidence, hold well below the gap and above the vibrations, and the polarisability is by Clausius and Mossotti's relation. A single permittivity is a mean over directions, and the single index and the reflectance follow from the mean electronic permittivity. The principal indices are listed lowest first, and the birefringence is their spread.", "Tensors have x along a and y in the plane of a and b, and a Born tensor is that of the atom at its site's listed position, with a row for each direction of the field.", "The listed frequencies are harmonic, at Γ and transverse, with each degenerate set given once. Stability away from Γ wasn't calculated.", "The static permittivity is for a cell that keeps its shape, so it leaves out any part from a piezoelectric strain.", "The remaining notes are on the crystal's structure and ground state.", "The gap in r²SCAN is typically 20 to 30% too narrow, by our tests."], "values": {"static_permittivity": 7.47, "electronic_permittivity": 4.54, "ionic_permittivity": 2.94, "refractive_index": 2.13, "principal_refractive_indices": [2.11, 2.14, 2.14], "birefringence": 0.03, "reflectance_below_the_gap": 0.13, "electronic_polarisability_Å3_per_formula_unit": 23.2, "static_permittivity_tensor": [[7.52, 0, 0], [0, 7.52, 0], [0, 0, 7.38]], "electronic_permittivity_tensor": [[4.58, 0, 0], [0, 4.58, 0], [0, 0, 4.45]], "born_charges_e": [{"site": "Mg", "mean": 1.93, "tensor": [[1.85, -0.03, 0], [0.03, 1.85, 0], [0, 0, 2.09]]}, {"site": "Cd", "mean": 2.09, "tensor": [[2.21, 0, 0], [0, 2.21, 0], [0, 0, 1.85]]}, {"site": "Zn", "mean": 1.99, "tensor": [[2.05, 0, 0], [0, 2.05, 0], [0, 0, 1.86]]}, {"site": "S", "mean": -1.98, "tensor": [[-1.99, -0.16, 0.05], [-0.16, -1.99, 0.05], [0.04, 0.04, -1.97]]}], "infrared_active_frequencies_cm-1": [80, 90, 124, 220, 231, 266, 302, 333, 336, 346], "permittivity_that_each_adds": [0.02, 0.13, 0.01, 0.35, 0.09, 1.03, 0.02, 0.07, 0.59, 0.62], "other_optical_frequencies_cm-1": [150, 274, 280, 302, 348], "highest_polar_longitudinal_frequency_cm-1": 404}, "structure": {"cell": {"a": 5.669, "c": 11.184}, "sites": [["Mg", "4d", 0, 0.5, 0.25], ["Cd", "2a", 0, 0, 0], ["Zn", "2b", 0, 0, 0.5], ["S", "8i", 0.2348, 0.2348, 0.3748]], "relaxed_in": "r²SCAN", "starting_structure": "a calculated one from the Alexandria database"}, "ground_state": {"method": "r²SCAN", "program": "dft", "energy_above_hull_meV_per_atom": 22, "magnetic_order": "none"}, "notes_on_the_results": {"notes": ["Of the 2.94 that the ions add to the mean permittivity, 1.03 comes from the vibration at 266 cm⁻¹ (kinetic energy 73% S and 17% Zn), 0.62 from that at 346 cm⁻¹ (52% Mg and 48% S) and 0.59 from that at 336 cm⁻¹ (69% Mg and 31% S). The lowest vibration that adds 0.1 or more is at 90 cm⁻¹ (43% Cd, 32% S and 25% Mg), and adds 0.13. The polar vibrations' mean frequency, weighted by what each adds and taken over inverse squares, is 238 cm⁻¹. That leaves out those under 90 cm⁻¹, which together add only 0.02.", "The lowest optical vibration's kinetic energy is 50% Cd, 37% Zn and 12% S, and the highest one's 58% S and 42% Mg."]}, "run_times": {"this_property": ["r²SCAN DFPT Γ-point phonons, permittivity and Born charges with their ground state (8 atoms, 75 k-points, further k-points of its own for the field's response): 15 s on 16 vCPUs (AMD EPYC)."]}}